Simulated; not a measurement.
{"formula": "Ba4SnS5", "space_group": "I4", "property": "large polarons", "method": {"name": "r²SCAN+rVV10, by Fröhlich's model and Feynman's solution of it, from the band masses, the Born charges and the vibrations at Γ, with the response to a field in r²SCAN", "program": "dft", "known_error": "In our tests on six simple semiconductors and halides, the electrons' coupling lay within 20% of the value that follows from measurements in five (listed by Devreese, arXiv:cond-mat/0004497) and was half of it in CuCl (whose measured phonon we took from memory), and holes, edges of d or f bands and compounds of Pb, Bi or Po weren't tested."}, "notes": ["Spin–orbit coupling is left out. Where an edge is made of the levels of Sn, other than s levels, it can change that carrier's mass severalfold, and the other values change with the mass.", "Masses are in electron masses, at the polar phonons' energy from each band edge, and α is the Fröhlich coupling. The model leaves out short-range forces, which can trap a carrier whatever its α.", "Here k is in the reciprocal vectors of the cell that is given.", "The remaining notes are on the crystal's structure and ground state.", "The gap in r²SCAN+rVV10 is typically 20 to 30% too narrow, by our tests."], "caution": "Some of these results are doubtful; see the notes after them.", "values": {"electron_frohlich_coupling": null, "electron_polaron_binding_meV": null, "electron_polaron_mass_m_e": null, "hole_frohlich_coupling": null, "hole_polaron_binding_meV": null, "hole_polaron_mass_m_e": null, "mean_longitudinal_polar_phonon_meV": null}, "structure": {"cell": {"a": 9.921, "c": 6.36}, "sites": [["Ba", "8c", 0.1002, 0.2979, 0], ["Sn", "2a", 0, 0, 0.4881], ["S", "2a", 0, 0, 0.0888], ["S", "8c", 0.0968, 0.2942, 0.499]], "relaxed_in": "r²SCAN+rVV10", "starting_structure": "a calculated one from the Alexandria database"}, "ground_state": {"method": "r²SCAN+rVV10", "program": "dft", "energy_above_hull_meV_per_atom": 41, "magnetic_order": "none"}, "notes_on_the_results": {"notes": ["A polar vibration is so soft that the coupling depends on small errors in the forces. The lowest polar one lies at 6i cm⁻¹, and its kinetic energy is 65% Sn, 23% S and 11% Ba. Adding (2.5 meV)² to the square of each vibration's energy changes the coupling by more than our limit of 8%.", "ε∞ is 5.29 and ε₀ is too large to be sure of, and 1/ε∞ − 1/ε₀, as a mean over directions, is 0.190. The longitudinal polar modes that screen most lie between 5 and 34 meV. One mean stands for them only roughly. Of all this, only ε∞ counts as a value.", "Electrons, at the zone-boundary point k = (1, 0, 0): the conductivity mass is 0.47, and α uses ⟨√m⟩² = 0.51. Summed over the polar modes, α is 4.35, and with a mean phonon of 16 meV the length √(ħ/2mω) is 21.4 Å. The polaron is bound by 75.6 meV, and its mass is 1.5. By direction and band, the masses run from about 0.36 to 1.3 or more, so one mass stands for them only roughly. Another valley at the zone-boundary point k = (0.5, 0.5, 0), 0.08 eV further from the gap, is left out. None of these numbers for the electrons counts as a value, since they rest on that soft vibration.", "Holes, at the zone-boundary point k = (0.5, 0, 0.5): the conductivity mass is 0.94, and α uses ⟨√m⟩² = 2.0. Summed over the polar modes, α is 7.88, and with a mean phonon of 18 meV the length √(ħ/2mω) is 10.1 Å. The polaron is bound by 174 meV, and its mass is 250. With the band's anisotropy, the coupling is taken to add to the polaron's mass as α = 11.85 would in a round band. By direction and band, the masses run from about 0.41 to 35 or more, so one mass stands for them only roughly. The polaron's binding and mass are unsure, since so strongly coupled a carrier may well trap itself and hop, which a large polaron's model doesn't describe. None of these numbers for the holes counts as a value, since they rest on that soft vibration.", "The lowest vibration at Γ, at 6i cm⁻¹, is too near zero to tell whether the crystal would distort."]}, "run_times": {"this_property": ["r²SCAN+rVV10 finite-difference Γ-point phonons with their ground state (10 atoms, 45 k-points): 38 s on 16 vCPUs (AMD EPYC).", "r²SCAN DFPT permittivity and Born charges with their ground state (10 atoms, 45 k-points, 6×6×6 k-mesh for the density and further k-points of its own for the field's response): 43 s on 16 vCPUs (AMD EPYC).", "r²SCAN+rVV10 single point with band energies, 2 runs (10 atoms, 32 k-points): 7 s (bands at 49 k-points) and 18 s (bands at 189 k-points) on 16 vCPUs.", "r²SCAN+rVV10 single point with band energies, 3 runs (10 atoms, 32 k-points): from 13 s to 19 s (both of those: bands at 15 k-points) on 4 vCPUs (Intel Xeon), summing to 51 s.", "Together these used 32 vCPU-minutes."]}}